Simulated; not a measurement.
{"formula": "CsRuSe2", "space_group": "C2/c", "property": "electric field gradients and quadrupole couplings", "method": {"name": "r²SCAN+rVV10", "program": "dft", "known_error": "In our tests on 74 crystals, none a known magnet or with a U, 83 quadrupole couplings lay typically 10% from the measured ones, but small ones can be far off, and in four salts with nearly degenerate d orbitals Fe's Mössbauer splittings were mostly 1.6 to 3 times too large."}, "notes": ["The gradients are for atoms at rest. Vzz is the tensor's principal value of largest size. A coupling is the size of eQVzz/h, for the isotope's tabulated quadrupole moment Q (Stone, IAEA, INDC(NDS)-0833, 2021).", "The gradients are those of the magnetic state, whose order, uneven filling of the orbitals or slight distortion can give a site a gradient or an asymmetry that the structure's symmetry forbids. Where it makes a site's atoms differ, the largest is given. An NQR line leaves out the hyperfine field of that order, which would split it.", "The remaining notes are on the crystal's structure and ground state.", "r²SCAN+rVV10 can choose the wrong magnetic order, or give one to a crystal that really has none."], "caution": "The crystal's structure or ground state is in some doubt; see the notes after the results.", "values": {"sites": {"Cs": {"Vzz_1e21_V_per_m2": -3.18, "asymmetry": 0.01, "Vzz_axis": "at 57° to its shortest bond (to Se)", "isotope": "133Cs", "quadrupole_coupling_size_MHz": 0.264, "highest_NQR_line_MHz": 0.057}, "Ru": {"Vzz_1e21_V_per_m2": -12.3, "asymmetry": 0.07, "isotope": "101Ru", "quadrupole_coupling_size_MHz": 136, "highest_NQR_line_MHz": 40.9}, "Se": {"Vzz_1e21_V_per_m2": -14.3, "asymmetry": 0.37}}}, "structure": {"cell": {"a": 7.798, "b": 12.143, "c": 5.62, "beta": 111.24}, "sites": [["Cs", "4e", 0, 0.1383, 0.25], ["Ru", "4e", 0, 0.4996, 0.25], ["Se", "8f", 0.189, 0.3886, 0.0942]], "relaxed_in": "r²SCAN+rVV10", "starting_structure": "a calculated one, made by putting other elements into a structure from the Materials Project or the Crystallography Open Database and relaxing it with the learned potential PET-OMat"}, "ground_state": {"method": "r²SCAN+rVV10", "program": "dft", "energy_above_hull_meV_per_atom": 96, "magnetic_order": "antiferromagnetic"}, "notes_on_the_results": {"notes": ["The remaining notes are on the crystal's structure and ground state.", "Calculated moments can open a gap as narrow as this crystal's in one that is really a metal, as r²SCAN's do in TaSe₂, though a real gap may also be wider.", "The ground state leaves out spin–orbit coupling, which is strong on Ru, and can change or remove the moments, and with them the order and any gap."]}, "run_times": {"this_property": ["r²SCAN+rVV10 single point with electric field gradients (8 atoms, 175 k-points, spin-polarised): 62 s on 16 vCPUs (Intel Xeon)."]}}